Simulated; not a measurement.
{"formula": "CuCoO3", "space_group": "R-3", "property": "relaxed structure and formation energy", "method": {"name": "r²SCAN+U (U = 2.3 eV on Co)", "program": "dft", "known_error": "On oxides and halides with a U in our tests, it missed measured formation enthalpies by 0.03 eV per atom and volumes by 1% on average. Its competing phases and elements may have used any of our builds. Put on one zero, their energies agreed within 0.13 meV per atom in nine of ten, but about one magnetic run in fifty ended in another state."}, "notes": ["A learned potential took the relaxation's first steps, and DFT finished it. No distortion of lower symmetry was looked for, except any that an order of spins or orbitals brings, so the crystal may be unstable against one.", "The hull is built from a list of measured and predicted phases of these elements, in the same method. Most of those were relaxed by a learned potential and then loosely by DFT, which in a few left the potential's cell as it was.", "The energies of the metals with a U, and of O₂, F₂ and Cl₂, each have a shift that is fitted to measured formation enthalpies.", "The formation energy is relative to fcc Cu, Co's fitted energy and O₂'s fitted energy.", "Our list of phases has no other structure of this formula, so none was compared.", "r²SCAN binds monovalent Cu in oxides too weakly against divalent Cu and the metal, by about 0.1 eV for each Cu atom in our test against measurement. So it makes Cu₂O unstable against CuO and Cu, though the real one is stable.", "r²SCAN+U can choose the wrong magnetic order, or give one to a crystal that really has none."], "caution": "Some of these results are doubtful; see the notes after them.", "values": {"formation_energy_eV_per_atom": -0.922, "energy_above_hull_meV_per_atom": 40, "band_gap_eV": 1.01, "gap_is_direct": false, "least_direct_gap_eV": 1.1, "density_g_per_cm3": 6.31, "volume_Å3_per_atom": 8.98, "magnetic_order": "antiferromagnetic", "kind_of_order_is_decided_in_this_method": true, "net_moment_μB_per_formula_unit": 0.0, "dimensions_of_bonding": 3, "is_polar": false, "nearest_neighbours_Å": {"Co–O": 1.9, "Cu–O": 1.94}, "neighbours": {"Cu": "6 O (3 at 1.94 and 3 at 2.04 Å) [CuO₆ octahedron, angles 78 to 101°]", "Co": "6 O (3 at 1.90 and 3 at 1.91 Å) [CoO₆ octahedron, angles 84 to 98°]", "O": "2 Co at 1.90 and 1.91 Å and 2 Cu at 1.94 and 2.04 Å"}, "shortest_distances_of_other_pairs_Å": {"Cu–Co": 2.61, "Co–Co": 2.81, "Cu–Cu": 2.85}, "lowest_mixture_of_other_formulas": [{"formula": "Cu3O4", "space_group": "P2_1/c", "share_of_atoms": 0.467, "formation_energy_eV_per_atom": -0.753, "structure_is_by_analogy": true}, {"formula": "Co3O4", "space_group": "Fd-3m", "share_of_atoms": 0.467, "formation_energy_eV_per_atom": -1.309, "structure_is_from": "the Materials Project"}, {"formula": "O2", "share_of_atoms": 0.067}], "energy_above_that_mixture_meV_per_atom": 40}, "structure": {"cell": {"a": 4.849, "c": 13.228}, "sites": [["Cu", "6c", 0, 0, 0.1468], ["Co", "6c", 0, 0, 0.3441], ["O", "18f", 0.0096, 0.3091, 0.253]], "relaxed_in": "r²SCAN+U (U = 2.3 eV on Co)", "before_relaxation": {"source": "a calculated one from the Open Quantum Materials Database", "space_group": "R-3", "cell": {"a": 4.834, "c": 13.246}, "sites": [["Cu", "6c", 0, 0, 0.1452], ["Co", "6c", 0, 0, 0.3435], ["O", "18f", 0.0143, 0.3116, 0.254]]}}, "notes_on_the_results": {"notes": ["One compound that might be among its lowest competing phases, Cu₅Co₁₉O₃₂ (structure by analogy, space group R3m, with 56 atoms in its primitive cell), went uncalculated, so the energy above the hull may be too low.", "Through its 6 O, Cu shares a face with 1 Co, edges with 3 Cu, and corners with 9 Co. Through its 6 O, Co shares a face with 1 Cu, edges with 3 Co, and corners with 9 Cu.", "Occupations of the d shells' natural orbitals, out of 1 for each spin, with U = 2.3 eV on Co: Co, majority 0.99, 0.97 × 2, 0.36 × 2 and minority 0.98, 0.97 × 2, 0.33 × 2.", "The band gap is indirect, from the zone-boundary point k = (0.5, 0, 0.5) to the zone-boundary point k = (0, 0.5, 1). The least direct gap lies at a point near k = (0.47, −0.18, 0.09). Here k is in the reciprocal axes of the conventional cell.", "The crystal has moments on Cu, which has no U, and in our tests on such compounds the gap in r²SCAN+U was typically a third of HSE06's."]}, "run_times": {"relaxation_and_ground_state": ["The learned potential PET-OMat, first guess at the structure, which DFT may not use (10 atoms): 7 s on 4 vCPUs (AMD EPYC).", "r²SCAN+U single point (10 atoms, 100 k-points, spin-polarised): 12 s on 4 vCPUs (AMD EPYC).", "r²SCAN+U single point (10 atoms, 8×8×8 k-mesh, spin-polarised): 13 s on 16 vCPUs (AMD EPYC).", "r²SCAN+U relaxation (10 atoms, 6×6×6 k-mesh, spin-polarised, 7 steps): 15 s on 16 vCPUs (AMD EPYC).", "r²SCAN+U single point (10 atoms, 98 k-points, spin-polarised): 26 s on 4 vCPUs (AMD EPYC).", "r²SCAN+U single point, 10 runs (10 atoms): from 10 s (6×6×6 k-mesh, light settings) to 35 s (320 k-points, spin-polarised, light settings) on 4 vCPUs (AMD EPYC), summing to 4.0 min.", "r²SCAN+U single point, 7 runs (20 atoms, spin-polarised, light settings): from 8 s to 17 s (both of those: 108 k-points) on 16 vCPUs (AMD EPYC), summing to 92 s.", "r²SCAN+U relaxation (10 atoms, 6×6×6 k-mesh, spin-polarised, 5 steps): 14 s on 16 vCPUs (AMD EPYC).", "r²SCAN+U single point with band energies, 3 runs (10 atoms, 432 k-points, spin-polarised): from 10 s (bands at 15 k-points) to 18 s (bands at 146 k-points) on 16 vCPUs (AMD EPYC), summing to 41 s.", "Together these used 65 vCPU-minutes."]}}